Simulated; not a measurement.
{"material": "amorphous SiO₂/largely crystalline HfO₂ with an oxide layer of 75% Ga and 25% Y", "family": "dipole layers between amorphous silica and largely crystalline hafnia", "design": {"dopant": "Ga", "codopant": "Y", "share": 25}, "added_cations_1e14_per_cm2": {"Ga": 5.44, "Y": 1.81}, "method": "Learned potentials made this structure. NEP89 quenched the two films, and PET-MAD relaxed them, and then, with every mass set to 25 u, melted the middle of the stack at 5000 K, held it at 3200 K for 4.5 ps, cooled it to 1400 K in 9 ps and then to 100 K, and relaxed it. r²SCAN at 500 eV (PAW, Γ point, dipole correction) then relaxed it for up to 12 steps, towards 0.12 eV/Å. Atoms tagged 0 stayed where the potentials put them, and those tagged 2 moved as one body. The undoped stacks' and crystalline oxides' values were calculated beforehand in the DFT code, with the same PAW files. A threshold shift is the vacuum step of a blank, which is the same stack with a layer of HfO₂, less this stack's.", "check_against_measurements": "This method missed its check: for six elements, differences between mean shifts were 0.32 V off, where 0.25 was allowed and predicting no change gives 0.44. That supports a large change's direction, and not its size. The other quantities are unchecked. No measured shift was compared for Ga. Measured with Y alone, in other stacks: −0.14 V for 0.1 nm of its oxide, and −0.22 V for 0.7 nm (Zheng et al., IEEE Transactions on Electron Devices, 2022).", "limits": "There is no silicon channel, gate metal or fixed charge, and the layer was put at the interface by hand. The potentials have no explicit long-range electrostatics. PET-MAD's energies favour large dipoles more than r²SCAN's do, so it probably exaggerates differences between layers. The slab's free faces can set its gap. The melt's height is fixed by an assumed volume for each oxide, which the added thickness mostly repeats.", "note": "This is one small glass. Its step scatters from glass to glass by 0.6 to 1.2 V, depending on the layer, so only the mean of many is a prediction. A state's shares are as the DFT code divides it among the atoms, and another division would give other shares.", "zero_of_the_shifts": "The blank only adds HfO₂ to HfO₂, which should shift nothing, yet its vacuum step lies 0.26 ± 0.05 V from that of the stack with no layer, for an unknown cause. So the zero of these shifts is unsure by about that much, and those from the blank were mostly more negative than the measured ones. This layer's mean shift is negative from the blank and positive from the stack with no layer, so the calculation doesn't show which way it moves a threshold.", "threshold_shift_of_all_cells_V": {"mean": -0.03, "standard_error": 0.063, "cells": 128, "mean_from_the_stack_with_no_layer": 0.234}, "r2SCAN": {"vacuum_step_hafnia_less_silica_eV": -1.462, "slab_gap_eV": 4.5, "highest_filled_state_shares": {"O": 0.95, "Si": 0.01, "Hf": 0.03, "Ga": 0.01, "Y": 0.0}, "lowest_empty_state_shares": {"O": 0.4, "Si": 0.0, "Hf": 0.6, "Ga": 0.0, "Y": 0.0}, "threshold_shift_V": 0.486, "largest_force_left_eV_per_angstrom": 0.29, "dopants": {"Ga": {"effective_coordination_number": 4.21, "oxygen_bond_angstrom": 1.867, "share_of_its_oxygens_on_Si": 0.48, "share_of_its_oxygens_on_Hf": 0.57}, "Y": {"effective_coordination_number": 4.77, "oxygen_bond_angstrom": 2.261, "share_of_its_oxygens_on_Si": 0.7, "share_of_its_oxygens_on_Hf": 0.3}}, "Si_O_Si_bridges": 40, "oxygens_on_one_Si": 16, "O_O_bonds": 0}, "structure_from_the_learned_potentials": {"cell_angstrom": [10.5, 10.5, 29.0], "elements": "O O O O O O Si O Si Si Si O O O O O Si Si Si O O O O O O Si Si Si O O O Si O O O O Si O O O O Si O O O O Si Si O O Si Si O O Si O O O O O Si Si Si Si O O O Si O O O Si O O Hf O O Hf O Hf O O O Hf O Hf O O O O Hf O Hf Hf Hf Hf O O O O O O Hf O O O Hf O Hf O O O O Hf O O Hf Hf O O O Hf O O Hf O Hf O O O Hf Hf O O O Hf Hf O O O O Hf O O O O Ga Ga Y O Y O Ga O O O Ga O O O O O Ga Ga", "tags": "10111001101101000101001001100010000101111001000010001111001111100101010121112212222122111221211121121122211112112222121221122112211122122111222111111111111111111111", "positions_angstrom": [[8.17, 2.617, 10.053], [5.072, 6.774, 6.604], [6.454, 5.39, 9.288], [9.77, 4.797, 9.908], [2.501, 8.499, 11.49], [7.881, 7.636, 6.266], [1.552, 8.604, 6.609], [5.026, 6.892, 10.382], [4.821, 5.404, 9.582], [4.148, 9.952, 6.441], [7.424, 9.34, 11.139], [2.995, 6.048, 12.023], [2.979, 3.093, 6.511], [6.327, 4.747, 15.409], [3.766, 5.393, 8.333], [9.77, 1.144, 8.698], [4.413, 2.364, 6.742], [8.058, 8.986, 13.943], [8.202, 1.289, 9.102], [4.339, 4.268, 10.58], [1.189, 4.68, 8.092], [5.832, 3.13, 6.434], [1.376, 9.968, 14.732], [2.469, 7.542, 7.473], [9.342, 5.638, 5.545], [1.744, 6.992, 11.461], [2.55, 0.23, 13.941], [9.357, 4.074, 5.992], [6.7, 7.83, 8.458], [0.802, 9.751, 7.472], [1.219, 6.558, 9.984], [0.252, 5.694, 8.953], [4.373, 0.968, 5.894], [9.897, 6.681, 7.953], [2.63, 5.498, 6.01], [7.662, 7.712, 10.728], [3.447, 0.871, 8.895], [0.136, 2.484, 11.0], [0.846, 9.962, 10.132], [8.94, 3.916, 12.317], [9.43, 5.4, 14.465], [7.42, 2.819, 6.714], [1.883, 1.278, 8.712], [4.414, 6.453, 14.708], [0.444, 3.66, 5.904], [4.423, 2.023, 8.33], [1.805, 4.212, 6.636], [0.62, 0.262, 8.712], [8.433, 9.455, 12.427], [3.784, 10.035, 8.034], [9.432, 7.019, 6.413], [6.34, 7.835, 6.88], [3.664, 8.278, 16.355], [0.41, 3.155, 13.998], [6.6, 6.973, 9.786], [2.646, 3.385, 12.304], [8.34, 2.939, 5.306], [7.462, 1.465, 7.647], [6.748, 8.01, 14.101], [3.439, 0.328, 10.44], [3.67, 4.52, 12.032], [9.385, 3.848, 13.9], [4.888, 4.882, 14.671], [3.541, 6.37, 7.058], [8.438, 3.956, 7.39], [7.757, 10.446, 9.948], [2.795, 9.296, 5.736], [9.371, 3.472, 10.796], [5.598, 9.187, 6.316], [3.821, 9.822, 13.683], [0.24, 7.899, 5.869], [2.153, 10.059, 11.088], [7.575, 3.111, 21.676], [8.4, 2.947, 14.804], [2.202, 6.704, 19.617], [1.356, 7.248, 15.436], [7.574, 10.112, 21.677], [3.736, 1.358, 22.173], [8.301, 2.298, 17.713], [1.071, 6.607, 23.268], [7.619, 1.36, 23.633], [10.103, 6.609, 21.874], [10.102, 3.108, 21.876], [4.83, 1.763, 18.199], [2.366, 4.857, 23.644], [1.071, 3.107, 23.269], [3.581, 8.308, 19.908], [3.442, 6.53, 18.05], [1.014, 1.129, 19.469], [7.618, 4.859, 23.631], [6.326, 3.106, 23.263], [3.961, 10.29, 18.19], [8.988, 4.858, 22.161], [2.091, 2.997, 19.566], [2.915, 6.179, 16.17], [7.47, 10.071, 19.561], [10.425, 1.357, 23.689], [2.994, 2.655, 17.727], [8.797, 1.389, 20.054], [5.179, 1.356, 23.694], [6.271, 1.159, 19.541], [8.55, 4.868, 17.038], [1.072, 10.106, 23.269], [10.424, 4.858, 23.69], [2.325, 6.611, 21.687], [7.899, 10.315, 14.846], [7.477, 3.034, 19.554], [8.244, 4.926, 19.898], [7.612, 0.531, 16.596], [10.101, 10.107, 21.878], [1.051, 8.485, 19.981], [3.508, 1.48, 20.043], [4.849, 10.107, 21.881], [6.325, 6.606, 23.262], [2.366, 1.36, 23.645], [5.178, 8.356, 23.694], [4.816, 8.341, 18.12], [8.989, 1.358, 22.161], [0.235, 3.55, 18.89], [2.324, 3.112, 21.686], [7.576, 6.611, 21.676], [7.506, 6.79, 19.288], [5.77, 3.494, 18.741], [2.366, 8.36, 23.643], [3.738, 8.357, 22.171], [8.817, 8.369, 20.031], [10.205, 8.454, 18.48], [5.178, 4.857, 23.694], [7.618, 8.359, 23.631], [9.049, 10.266, 18.05], [2.356, 10.124, 19.487], [1.838, 2.844, 15.948], [10.424, 8.356, 23.691], [4.85, 3.107, 21.881], [6.496, 9.749, 17.561], [6.326, 10.106, 23.263], [8.989, 8.357, 22.161], [0.509, 6.461, 18.482], [6.271, 8.4, 19.734], [6.185, 6.808, 17.716], [4.85, 6.606, 21.88], [3.736, 4.857, 22.173], [2.324, 10.113, 21.687], [2.9, 4.818, 20.028], [0.552, 6.986, 12.503], [9.183, 8.073, 14.726], [1.17, 2.436, 12.452], [10.499, 6.905, 14.197], [7.615, 6.62, 15.896], [3.63, 4.281, 15.526], [4.81, 8.146, 12.915], [1.322, 9.417, 17.684], [10.307, 4.892, 17.664], [8.678, 7.383, 17.711], [1.288, 4.766, 16.483], [4.902, 4.487, 13.101], [10.051, 1.63, 18.396], [1.795, 0.532, 12.421], [0.416, 1.854, 16.749], [6.118, 1.914, 16.527], [5.91, 9.392, 11.604], [2.761, 1.678, 14.594], [2.008, 8.979, 16.053], [7.467, 3.467, 16.291]]}, "structure_after_r2SCAN": {"cell_angstrom": [10.5, 10.5, 29.0], "elements": "O O O O O O Si O Si Si Si O O O O O Si Si Si O O O O O O Si Si Si O O O Si O O O O Si O O O O Si O O O O Si Si O O Si Si O O Si O O O O O Si Si Si Si O O O Si O O O Si O O Hf O O Hf O Hf O O O Hf O Hf O O O O Hf O Hf Hf Hf Hf O O O O O O Hf O O O Hf O Hf O O O O Hf O O Hf Hf O O O Hf O O Hf O Hf O O O Hf Hf O O O Hf Hf O O O O Hf O O O O Ga Ga Y O Y O Ga O O O Ga O O O O O Ga Ga", "tags": "10111001101101000101001001100010000101111001000010001111001111100101010121112212222122111221211121121122211112112222121221122112211122122111222111111111111111111111", "positions_angstrom": [[8.06, 2.657, 9.954], [5.072, 6.774, 6.604], [6.406, 5.435, 9.41], [9.776, 4.769, 9.86], [2.372, 8.595, 11.557], [7.881, 7.636, 6.266], [1.552, 8.604, 6.609], [4.898, 6.997, 10.312], [4.761, 5.464, 9.622], [4.148, 9.952, 6.441], [7.247, 9.434, 11.147], [2.876, 6.239, 12.06], [2.979, 3.093, 6.511], [5.804, 4.804, 15.494], [3.766, 5.393, 8.333], [9.77, 1.144, 8.698], [4.413, 2.364, 6.742], [7.688, 9.204, 13.971], [8.202, 1.289, 9.102], [4.238, 4.381, 10.652], [1.189, 4.68, 8.092], [5.832, 3.13, 6.434], [1.049, 10.238, 14.671], [2.469, 7.542, 7.473], [9.342, 5.638, 5.545], [1.578, 7.097, 11.482], [2.243, 0.443, 13.87], [9.357, 4.074, 5.992], [6.7, 7.83, 8.458], [0.802, 9.751, 7.472], [1.168, 6.606, 9.988], [0.252, 5.694, 8.953], [4.373, 0.968, 5.894], [9.897, 6.681, 7.953], [2.63, 5.498, 6.01], [7.526, 7.805, 10.79], [3.447, 0.871, 8.895], [-0.168, 2.416, 11.168], [0.79, 9.931, 10.095], [8.61, 4.125, 12.114], [8.927, 5.653, 14.236], [7.42, 2.819, 6.714], [1.883, 1.278, 8.712], [4.102, 6.567, 14.736], [0.444, 3.66, 5.904], [4.423, 2.023, 8.33], [1.805, 4.212, 6.636], [0.62, 0.262, 8.712], [8.18, 9.62, 12.479], [3.784, 10.035, 8.034], [9.432, 7.019, 6.413], [6.34, 7.835, 6.88], [3.118, 8.452, 16.227], [-0.006, 3.489, 13.935], [6.505, 7.043, 9.82], [2.114, 3.752, 11.958], [8.34, 2.939, 5.306], [7.462, 1.465, 7.647], [6.379, 8.206, 14.063], [3.388, 0.334, 10.441], [3.384, 4.654, 11.997], [8.964, 4.117, 13.696], [4.394, 4.948, 14.719], [3.541, 6.37, 7.058], [8.438, 3.956, 7.39], [7.688, 10.477, 9.946], [2.795, 9.296, 5.736], [9.223, 3.503, 10.74], [5.598, 9.187, 6.316], [3.591, 10.124, 13.736], [0.24, 7.899, 5.869], [2.056, 10.136, 11.071], [6.679, 3.365, 21.574], [7.932, 3.19, 14.521], [1.389, 6.972, 19.522], [0.888, 7.424, 15.299], [6.678, 10.366, 21.574], [2.84, 1.611, 22.071], [7.434, 2.565, 17.502], [0.175, 6.86, 23.166], [6.722, 1.613, 23.531], [9.207, 6.862, 21.772], [9.206, 3.362, 21.774], [4.005, 1.977, 18.048], [1.47, 5.111, 23.542], [0.175, 3.36, 23.167], [2.737, 8.569, 19.851], [2.677, 6.812, 18.0], [0.177, 1.36, 19.302], [6.722, 5.113, 23.529], [5.43, 3.36, 23.161], [3.162, 10.486, 18.104], [8.092, 5.112, 22.058], [1.276, 3.225, 19.462], [2.416, 6.39, 16.087], [6.672, 10.297, 19.469], [9.529, 1.611, 23.587], [2.175, 2.839, 17.626], [7.945, 1.67, 19.924], [4.283, 1.61, 23.592], [5.466, 1.361, 19.367], [8.069, 5.203, 16.821], [0.176, 10.36, 23.167], [9.528, 5.112, 23.588], [1.429, 6.864, 21.585], [7.336, 10.53, 14.823], [6.608, 3.272, 19.435], [7.385, 5.15, 19.78], [6.718, 0.706, 16.509], [9.205, 10.36, 21.775], [0.204, 8.758, 19.871], [2.632, 1.694, 19.962], [3.953, 10.361, 21.779], [5.429, 6.86, 23.16], [1.47, 1.614, 23.543], [4.282, 8.61, 23.592], [4.056, 8.574, 18.107], [8.092, 1.611, 22.059], [-0.568, 3.788, 18.78], [1.427, 3.365, 21.584], [6.68, 6.865, 21.574], [6.698, 7.042, 19.247], [4.897, 3.702, 18.65], [1.47, 8.613, 23.54], [2.842, 8.61, 22.069], [8.006, 8.639, 19.934], [9.404, 8.727, 18.35], [4.282, 5.111, 23.592], [6.722, 8.612, 23.528], [8.254, 10.561, 17.94], [1.535, 10.372, 19.385], [1.13, 3.091, 15.82], [9.528, 8.61, 23.589], [3.953, 3.361, 21.779], [5.764, 9.809, 17.491], [5.429, 10.36, 23.161], [8.093, 8.611, 22.058], [-0.26, 6.75, 18.363], [5.447, 8.638, 19.71], [5.4, 6.967, 17.699], [3.954, 6.86, 21.777], [2.84, 5.11, 22.07], [1.427, 10.367, 21.584], [2.043, 5.066, 19.911], [0.334, 7.12, 12.462], [8.806, 8.323, 14.771], [0.95, 2.56, 12.569], [10.015, 7.112, 14.072], [6.815, 6.88, 15.897], [3.06, 4.459, 15.516], [4.478, 8.372, 12.892], [0.582, 9.593, 17.536], [9.732, 5.165, 17.542], [7.852, 7.655, 17.659], [0.724, 5.002, 16.415], [4.445, 4.418, 13.202], [9.237, 1.894, 18.235], [1.603, 0.615, 12.313], [-0.381, 2.213, 16.593], [5.114, 1.838, 16.39], [5.709, 9.477, 11.554], [2.126, 2.025, 14.289], [1.434, 9.138, 15.991], [7.228, 3.76, 16.061]]}, "run_times": ["melt and quench of 2 cells with the learned potential PET-MAD, 64 runs (164 atoms): 2,656 to 9,174 s each on 4 vCPUs (AMD EPYC, Intel Xeon).", "r²SCAN relaxation, 128 runs (164 atoms): 116 to 869 s each on 16 vCPUs (AMD EPYC, Intel Xeon).", "HSE06 single point, 4 runs (164 atoms): 796 to 1,583 s each on 16 vCPUs (Intel Xeon)."]}